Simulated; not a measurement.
{"material": "amorphous Si₇₄Al₂₆ oxynitride with 8% N", "family": "silicate glasses and oxynitrides", "design": {"base": "Si", "second": "Al", "second_percent": 26, "third": null, "third_percent": 0, "fourth": null, "fourth_percent": 0, "nitrogen": 8}, "nominal_atomic_percent": {"Al": 9.29, "N": 5.14, "O": 59.12, "Si": 26.45}, "method": "One cell of this glass, which learned potentials quenched from the melt and DFT then relaxed. One cell's values scatter about the glass's. Springs kept the hot anions from pairing. So fast a quench leaves more disorder than a real glass has, and the composition may really crystallise or unmix. VASP then calculated the cells in r²SCAN+rVV10 at one k-point, without spin. A learned potential proposes how the ions follow a strain or a field, and directions in which it slides are pinned. That can leave one cell's modulus a fifth too high. The moduli are Voigt's averages, an upper bound. Neighbours are counted within 1.32 times the cation's usual distance to its three nearest anions, and their means are over the cations. The mean bond length averages each kind of bond's median. The formation energy is from the elements' crystals and molecules, with no correction. The electrons' responses are plain r²SCAN's. The spectrum is of independent electrons on a finer mesh, with the empty bands raised by HSE06's shift. Tauc's line is fitted where α is 30,000 to 200,000 per cm, and no gap is given where it ends well below the cells' lowest transitions. The index is at 633 nm, from ε∞ in a finite field, with that spectrum's dispersion.", "check_against_measurements": {"summary": "Against measurements on dense films and bulk glasses of oxides and oxynitrides, this method's mean error, and its root-mean-square error in a change, were: density 1% low and 5% (45 cases); Young's modulus 18% low and 21% (29 cases); index 1% high and 3% (34 cases); dielectric constant κ 3% low and 37% (76 cases); Tauc gap 13% low and 23% (31 cases, and 1 with no value). Over amorphous materials of all sorts, they were 1% high and 2% for 50 bond lengths, and 1% high and 13% for 53 coordination numbers. No formation energy or thermal conductivity was compared.", "properties": {"density": {"bar": "met", "least_change_taken_as_resolved": "12%"}, "Young's modulus": {"bar": "missed, with an error in a change of 21% (23% among films), against a bar of 11% and 64% for predicting no change", "least_change_taken_as_resolved": "26%"}, "refractive index": {"bar": "missed, with an error in a change of 4.1% among films, against a bar of 3.5% and 19% for predicting no change", "least_change_taken_as_resolved": "7%"}, "dielectric constant κ": {"bar": "missed, with an error in a change of 37% (45% among films), against a bar of 15% and 90% for predicting no change", "least_change_taken_as_resolved": "57%"}, "Tauc gap": {"bar": "missed, with an error in a change of 23%, against a bar of 9% and 39% for predicting no change", "least_change_taken_as_resolved": "26%"}, "mean bond length": {"bar": "missed, with an error in a change of 2.7% among films, against a bar of 2% and 22% for predicting no change", "least_change_taken_as_resolved": "4%"}, "mean coordination number": {"bar": "missed, with an error in a change of 13% (15% among films), against a bar of 10% and 69% for predicting no change", "least_change_taken_as_resolved": "17%"}}}, "atoms_in_the_cell": {"Al": 9, "N": 5, "O": 58, "Si": 26}, "density_g_per_cm3": 2.374, "youngs_modulus_gpa": 76.05, "mean_coordination": 3.971, "mean_bond_length_angstrom": 1.661, "formation_energy_ev_per_atom": -2.8, "static_dielectric_constant": 4.735, "refractive_index": 1.527, "tauc_gap_ev": 6.234, "bulk_modulus_gpa": 50.939, "shear_modulus_gpa": 30.391, "electronic_dielectric_constant": 2.303, "hse06_gap_between_levels_at_gamma_ev": 5.08, "failures": [], "structure_from_the_learned_potential": {"cubic_cell_side_angstrom": 11.153, "positions_angstrom": {"Al": [[9.9, 10.133, 6.031], [3.73, 2.048, 0.604], [11.094, 1.728, 4.223], [8.441, 5.239, 3.998], [5.823, 8.686, 6.105], [10.709, 8.292, 0.041], [2.958, 11.049, 8.232], [3.633, 3.075, 8.607], [3.272, 1.579, 5.834]], "N": [[3.509, 3.845, 1.088], [6.466, 10.352, 6.267], [9.27, 6.687, 3.364], [5.385, 5.964, 1.665], [3.076, 6.683, 1.36]], "O": [[0.9, 11.04, 2.506], [8.225, 3.672, 9.337], [2.744, 10.851, 6.405], [5.719, 2.805, 8.904], [3.35, 3.324, 5.66], [9.838, 2.446, 5.275], [6.627, 0.394, 8.68], [3.563, 4.949, 3.558], [8.663, 10.379, 10.595], [4.864, 8.754, 1.913], [10.866, 8.793, 3.325], [3.437, 1.593, 7.707], [5.996, 10.448, 3.664], [3.926, 9.681, 8.779], [11.052, 9.211, 6.961], [2.794, 2.77, 10.167], [7.002, 10.244, 1.299], [2.334, 7.995, 10.229], [9.175, 8.525, 1.153], [7.215, 8.229, 2.853], [1.836, 0.152, 9.519], [7.412, 1.684, 10.75], [3.122, 1.111, 1.927], [4.841, 1.145, 10.739], [9.046, 8.924, 5.113], [7.912, 6.33, 1.029], [6.875, 4.04, 0.371], [0.806, 3.599, 0.657], [3.002, 10.37, 3.849], [7.412, 4.505, 2.872], [7.679, 2.672, 6.992], [8.078, 5.165, 5.636], [6.533, 4.981, 7.727], [10.514, 10.873, 9.03], [0.431, 6.984, 0.646], [6.543, 7.198, 6.331], [10.903, 7.04, 5.454], [4.772, 1.09, 5.112], [4.306, 8.793, 5.435], [8.323, 9.575, 8.118], [1.433, 6.9, 7.513], [9.932, 8.229, 9.655], [3.235, 5.962, 5.936], [1.779, 1.471, 4.394], [0.005, 1.247, 0.03], [10.806, 2.287, 2.613], [9.407, 3.132, 0.569], [2.002, 5.4, 10.418], [1.799, 8.561, 5.414], [4.862, 7.844, 10.635], [8.82, 0.391, 6.733], [10.54, 11.132, 4.566], [3.127, 4.638, 8.145], [5.508, 4.907, 5.307], [7.403, 1.29, 4.778], [0.285, 9.851, 0.112], [9.456, 10.83, 2.144], [3.925, 7.135, 8.258]], "Si": [[0.442, 11.115, 10.269], [9.433, 9.695, 9.31], [2.292, 0.458, 3.115], [8.478, 1.833, 5.86], [6.107, 0.27, 4.948], [8.569, 10.114, 0.996], [8.405, 7.401, 2.113], [0.73, 7.907, 6.439], [10.845, 2.492, 1.012], [2.212, 3.988, 11.143], [2.897, 6.11, 7.51], [4.612, 7.394, 1.039], [8.065, 3.159, 10.88], [6.201, 9.443, 2.455], [3.892, 4.722, 5.121], [7.084, 3.57, 8.202], [1.923, 6.795, 0.118], [6.639, 5.608, 6.221], [3.836, 5.228, 1.999], [6.116, 1.399, 9.841], [7.448, 10.786, 7.523], [9.998, 7.834, 4.374], [2.971, 9.634, 5.292], [6.856, 5.176, 1.51], [10.721, 10.368, 3.073], [3.766, 8.229, 9.46]]}}, "structure_relaxed_by_dft": {"cubic_cell_side_angstrom": 11.13, "positions_angstrom": {"Al": [[9.873, 10.117, 6.011], [3.716, 2.042, 0.596], [11.072, 1.739, 4.225], [8.443, 5.198, 3.982], [5.834, 8.671, 6.059], [10.677, 8.276, 0.039], [2.963, 11.035, 8.217], [3.665, 3.066, 8.596], [3.265, 1.575, 5.83]], "N": [[3.511, 3.836, 1.074], [6.453, 10.345, 6.243], [9.263, 6.659, 3.349], [5.374, 5.951, 1.675], [3.063, 6.661, 1.355]], "O": [[0.894, 11.024, 2.493], [8.212, 3.654, 9.319], [2.742, 10.831, 6.397], [5.7, 2.797, 8.897], [3.329, 3.315, 5.66], [9.825, 2.449, 5.278], [6.62, 0.389, 8.663], [3.548, 4.935, 3.555], [8.624, 10.334, 10.554], [4.838, 8.732, 1.927], [10.848, 8.775, 3.317], [3.454, 1.586, 7.697], [5.985, 10.429, 3.653], [3.927, 9.677, 8.775], [11.011, 9.193, 6.961], [2.796, 2.758, 10.138], [6.97, 10.22, 1.284], [2.33, 7.995, 10.218], [9.154, 8.505, 1.144], [7.201, 8.205, 2.837], [1.825, 0.16, 9.489], [7.402, 1.667, 10.741], [3.121, 1.109, 1.925], [4.824, 1.125, 10.719], [9.021, 8.905, 5.096], [7.899, 6.309, 1.012], [6.838, 4.026, 0.358], [0.811, 3.606, 0.653], [2.984, 10.336, 3.838], [7.412, 4.476, 2.853], [7.634, 2.656, 6.98], [8.076, 5.128, 5.62], [6.517, 4.979, 7.717], [10.471, 10.877, 9.006], [0.416, 6.97, 0.648], [6.547, 7.181, 6.289], [10.879, 7.02, 5.453], [4.753, 1.099, 5.079], [4.305, 8.773, 5.419], [8.305, 9.542, 8.076], [1.427, 6.874, 7.518], [9.93, 8.209, 9.617], [3.229, 5.954, 5.93], [1.774, 1.46, 4.398], [11.122, 1.26, 0.029], [10.792, 2.291, 2.614], [9.381, 3.148, 0.585], [1.998, 5.4, 10.384], [1.792, 8.541, 5.429], [4.861, 7.835, 10.626], [8.804, 0.396, 6.716], [10.516, 11.113, 4.558], [3.157, 4.629, 8.14], [5.5, 4.877, 5.301], [7.39, 1.303, 4.756], [0.268, 9.84, 0.105], [9.423, 10.807, 2.135], [3.92, 7.134, 8.248]], "Si": [[0.431, 11.108, 10.242], [9.413, 9.669, 9.269], [2.286, 0.457, 3.11], [8.458, 1.839, 5.85], [6.094, 0.283, 4.93], [8.537, 10.091, 0.983], [8.393, 7.374, 2.102], [0.72, 7.886, 6.448], [10.822, 2.507, 1.015], [2.218, 3.986, 11.108], [2.899, 6.097, 7.507], [4.596, 7.374, 1.05], [8.044, 3.15, 10.864], [6.182, 9.419, 2.45], [3.881, 4.709, 5.116], [7.064, 3.566, 8.191], [1.91, 6.788, 0.121], [6.636, 5.589, 6.203], [3.824, 5.211, 1.998], [6.105, 1.381, 9.829], [7.435, 10.765, 7.499], [9.979, 7.811, 4.362], [2.966, 9.609, 5.285], [6.839, 5.159, 1.502], [10.693, 10.35, 3.062], [3.766, 8.224, 9.453]]}}, "run_times": ["melt and quench on the learned potential PET-MAD-S 1.6, 6 runs (98 atoms): 7,065 to 7,682 s each on 4 vCPUs (AMD EPYC).", "r²SCAN+rVV10 relaxation in VASP, 6 runs (98 atoms): 190 to 440 s each on 16 vCPUs (AMD EPYC, Intel Xeon).", "r²SCAN response to a field in VASP, 4 runs (98 atoms): 832 to 1,515 s each on 16 vCPUs (AMD EPYC).", "r²SCAN response to a field in VASP (again, by damped steps, as the Born charges had missed their sum rule) (98 atoms): 1,743 s on 16 vCPUs (AMD EPYC).", "r²SCAN+rVV10 force constants in VASP, 4 runs (98 atoms): 548 to 712 s each on 16 vCPUs (AMD EPYC, Intel Xeon).", "r²SCAN+rVV10 elastic constants in VASP, 6 runs (98 atoms): 589 to 981 s each on 16 vCPUs (AMD EPYC, Intel Xeon).", "HSE06 levels in VASP, 4 runs (98 atoms): 101 to 176 s each on 16 vCPUs (AMD EPYC, Intel Xeon).", "r²SCAN optical spectrum in VASP, 4 runs (98 atoms): 316 to 540 s each on 16 vCPUs (AMD EPYC, Intel Xeon)."]}